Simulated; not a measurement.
{"formula": "Bi2Ir2O7", "space_group": "Fd-3m", "property": "vacancy", "of": {"defect": "Ir vacancy", "ends_as": "Bi on Ir's site beside a vacancy of Bi", "charge": 0}, "method": {"name": "r²SCAN supercell, relaxed in a fixed cell", "program": "dft", "known_error": "In 25 pure metals the vacancy's energy was 0.3 eV from the measured one on average and up to 1.1 eV off; no alloy or metallic compound was checked, and of magnetic compounds only two oxides, whose O vacancies were 0.3 and 0.9 eV too high."}, "notes": ["It is in a supercell of 88 atoms that repeats every 10.3 Å.", "In the compound the chemical potential of Ir is at most its element's, and wherever it is lower, the vacancy costs less by as much.", "The values leave out spin–orbit coupling."], "structure": {"origin_choice": 2, "cell": {"a": 10.333}, "sites": [["Bi", "16c", 0, 0, 0], ["Ir", "16d", 0.5, 0.5, 0.5], ["O", "8a", 0.125, 0.125, 0.125], ["O", "48f", 0.4191, 0.125, 0.125]], "relaxed_in": "r²SCAN", "starting_structure": "a calculated one from the Materials Project"}, "values": {"formation_energy_with_its_atom_put_in_its_element_eV": 2.15, "the_same_with_no_atom_moved_eV": 5.96, "element_as": "fcc Ir (space group Fm-3m)", "change_of_net_moment_muB": 0.0}, "ground_state": {"method": "r²SCAN", "program": "dft", "energy_above_hull_meV_per_atom": 0, "magnetic_order": "none"}, "notes_on_the_results": {"notes": ["Relaxing moves the nearest atoms: 6 O by 0.15 Å outwards. One Bi atom moves into the empty site and leaves its own, so the defect is an antisite beside a vacancy of Bi. The distances that shorten by 0.4 Å or more, to under 3.6 Å, are 2 Bi–O from 2.53 to 2.12 Å, 2 Bi–O from 4.17 to 2.16 Å and 2 Bi–O from 5.33 to 2.20 Å.", "A learned potential (PET-OMat) gave DFT its first guess, and found no other low minimum by pushing the atoms around this vacancy. The potential also relaxed nearby atoms of other elements into the empty site. Only its lowest result was a further starting structure for DFT, with one Bi moved in from 3.7 Å away. That led to the lowest form. No run began with a new bond between the anions around the site that the Bi left, which might lower the form with the moved Bi. A form with the site still empty could persist behind a barrier, which wasn't calculated. Such a search can miss a still lower form. Also relaxed: the same site from its first guess, 1.09 eV higher (its largest move is Bi's 0.20 Å)."]}, "run_times": {"this_property": ["The learned potential PET-OMat, relaxations of a supercell with a vacancy (87 atoms, 1 defect position): 44 s on 16 vCPUs (Intel Xeon).", "r²SCAN relaxation in a fixed cell, 3 runs (3×3×3 k-mesh, 5 steps): from 36 s to 2.2 min (both of those: 87 atoms) on 16 vCPUs, summing to 4.7 min.", "r²SCAN single point, 9 runs: from 7 s (22 atoms, 8×8×8 k-mesh) to 11 min (88 atoms, 128 k-points) on 16 vCPUs, summing to 34 min.", "r²SCAN single point (22 atoms, 108 k-points): 8 s on 4 vCPUs (AMD EPYC).", "Together these used 10 vCPU-hours.", "Its runs, timed or not, include those on the perfect crystal, but not any shared ones behind its element's energy.", "Besides those, the learned potential PET-OMat, relaxations with an atom of another element moved into the empty site: 15 min on 16 vCPUs (AMD EPYC), for 64 vacancies at once."]}}